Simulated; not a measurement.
{"formula": "Li3SbS4", "space_group": "I-42m", "property": "elastic stiffness", "method": {"name": "r²SCAN, from the stresses under strains of about 1% with the atoms relaxed, at 0 K", "program": "dft", "known_error": "In our tests of r²SCAN on semiconductors and insulators without moments, the bulk modulus was typically 6% from the measured one (167 crystals), and the shear modulus 4%, mostly too high (57)."}, "notes": ["The constants are the independent ones, in Voigt's notation, with x along a and y in the plane of a and b.", "The first three moduli are a polycrystal's, as Hill's means of Reuss's and Voigt's bounds, and they give the sound speeds and the Debye temperature. The hydrostatic bulk modulus is a single crystal's, in the limit of zero pressure. The minimum conductivity is Cahill's estimate of what vibrations alone would carry in the same solid fully disordered, at high temperature, and isn't the crystal's.", "An elastically stable crystal can still have unstable vibrations.", "The values leave out spin–orbit coupling.", "The remaining notes are on the crystal's structure and ground state.", "The gap in r²SCAN is typically 20 to 30% too narrow, by our tests."], "values": {"bulk_modulus_GPa": 31.5, "shear_modulus_GPa": 14.3, "young_modulus_GPa": 37.2, "poisson_ratio": 0.3, "elastically_stable": true, "elastic_constants_GPa": {"C11": 42.5, "C12": 24.1, "C13": 26.9, "C33": 42.5, "C44": 21.3, "C66": 19.4}, "density_g_per_cm3": 2.58, "hydrostatic_bulk_modulus_GPa": 31.5, "bulk_modulus_bounds_GPa": [31.5, 31.5], "shear_modulus_bounds_GPa": [12.8, 15.7], "universal_anisotropy_index": 1.1, "bulk_over_shear_modulus": 2.21, "young_moduli_along_x_y_z_GPa": [23.5, 23.5, 20.8], "linear_compressibilities_along_x_y_z_per_TPa": [11.3, 11.3, 9.25], "longitudinal_sound_speed_km_per_s": 4.42, "transverse_sound_speed_km_per_s": 2.35, "mean_sound_speed_km_per_s": 2.63, "debye_temperature_K": 280, "minimum_lattice_thermal_conductivity_W_per_m_K": 0.65}, "structure": {"cell": {"a": 5.653, "c": 10.911}, "sites": [["Li", "2a", 0, 0, 0], ["Li", "4d", 0, 0.5, 0.25], ["Sb", "2b", 0, 0, 0.5], ["S", "8i", 0.2389, 0.2389, 0.3746]], "relaxed_in": "r²SCAN", "starting_structure": "a calculated one from the Materials Project"}, "ground_state": {"method": "r²SCAN", "program": "dft", "energy_above_hull_meV_per_atom": 0, "magnetic_order": "none"}, "run_times": {"this_property": ["r²SCAN relaxation in a fixed cell for the elastic constants, 2 runs (8 atoms, 5×5×5 k-mesh, 5 steps): 10 s each on 16 vCPUs (Intel Xeon).", "r²SCAN relaxation in a fixed cell for the elastic constants, 3 runs (8 atoms, 5×5×5 k-mesh): from 12 s (1 step) to 29 s (5 steps) on 4 vCPUs (Intel Xeon), summing to 70 s.", "Together these used 10 vCPU-minutes."]}}